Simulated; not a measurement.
{"formula": "NaTiVO5", "space_group": "C2/c", "property": "spin–orbit splittings at the band edges", "method": {"name": "r²SCAN with spin–orbit coupling", "program": "dft", "known_error": "In our tests on 11 semiconductors with no atom heavier than tellurium, r²SCAN's split-off energies were typically 5% under the measured ones (in Carrier and Wei, arXiv:cond-mat/0403409), while its gaps are usually too narrow, and its spin splittings have had only one test against measurement (Sakano et al., arXiv:1205.3005)."}, "notes": ["The bands, and so the gap, were made self-consistent with spin–orbit coupling, with no atom moved.", "The crystal has an inversion, which with time reversal keeps every level twofold, so no band's spins are split.", "Coordinates of k are in the reciprocal axes of the conventional cell.", "The remaining notes are on the crystal's structure and ground state.", "In a chromate or an alkali metal's vanadate, the gap in r²SCAN can be too wide, as four were by 15 to 23% in our tests."], "values": {"r²SCAN_gap_without_the_coupling_eV": 2.7, "r²SCAN_gap_with_the_coupling_eV": 2.7, "valence_top_at": "zone-boundary point k = (0, 1, 0)", "conduction_bottom_at": "zone-boundary point k = (0, 1, 0)", "valence_spin_splitting_meV": 0, "valence_spin_splitting_coefficient_α_eV_Å": 0, "conduction_spin_splitting_meV": 0, "conduction_spin_splitting_coefficient_α_eV_Å": 0}, "structure": {"cell": {"a": 6.831, "b": 8.861, "c": 7.143, "beta": 113.66}, "sites": [["Na", "4e", 0, 0.3205, 0.25], ["Ti", "4a", 0, 0, 0], ["V", "4e", 0, 0.6776, 0.25], ["O", "4e", 0, 0.0608, 0.25], ["O", "8f", 0.0951, 0.2095, 0.6105], ["O", "8f", 0.1947, 0.4383, 0.9094]], "relaxed_in": "r²SCAN", "starting_structure": "a calculated one from the Alexandria database"}, "ground_state": {"method": "r²SCAN", "program": "dft", "energy_above_hull_meV_per_atom": 5, "magnetic_order": "none"}, "notes_on_the_results": {"notes": ["Without the coupling, neither edge is a threefold level that lies clear of the other bands, so no split-off energy is given."]}, "run_times": {"this_property": ["r²SCAN+SOC single point with band energies (16 atoms, 48 k-points, with a search for the band edges over many further k-points): 6 s on 16 vCPUs (AMD EPYC)."]}}